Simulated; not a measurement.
{"formula": "Ca2MgAg", "space_group": "P4/mmm", "property": "optical response and colour of a metal", "method": {"name": "r²SCAN", "program": "dft", "known_error": "In our tests on 21 metals, its reflectance near 633 nm missed the measured one by 4 percentage points in the median, but by 19 to 28 in copper, TiN and AuAl₂, and in an earlier test by 38 in VN."}, "notes": ["The spectrum is that of independent particles, without local fields or spin–orbit coupling. The free electrons' damping isn't calculated, but taken as 0.1 eV. The transitions between bands are smeared by 0.1 eV, and their lifetimes, which would smooth peaks and dips, are left out.", "A reflectance is a flat surface's at normal incidence, and the colour is that of its mirror reflection in daylight. They and ε are means over polarisations. The film is free-standing and has that mean ε, and the sunlight is AM1.5G. The sphere is far smaller than the wavelength, and a value for a range is a mean over photon energy. The dip is the lowest clear local minimum from 390 to 750 nm, and its place is only rough.", "r²SCAN puts the filled d bands of Ag too high, so any transitions from them begin too low, in a true metal by some tenths of an eV.", "The lowest plasmon is taken as the first energy at which ε₁ rises through zero with an ε₂ under 2, or under 5 if that zero is sharp. The strongest peak of energy loss can lie far higher. Over 8 eV ε₁ often grazes zero, so the plasmon can be many eV wide, and another zero could have counted. Its energy hasn't been tested against measurement."], "structure": {"cell": {"a": 3.735, "c": 8.039}, "sites": [["Ca", "2g", 0, 0, 0.2759], ["Mg", "1c", 0.5, 0.5, 0], ["Ag", "1d", 0.5, 0.5, 0.5]], "relaxed_in": "r²SCAN", "starting_structure": "a calculated one from the Alexandria database"}, "values": {"unscreened_plasma_energy_of_free_electrons_eV": 5.54, "least_unscreened_plasma_energy_over_polarisations_eV": 5.29, "polarisation_of_plasmon_and_onset": "none, as they are those of the mean ε", "lowest_plasmon_eV": 9.83, "interband_onset_eV": null, "reflectance_percent": {"450 nm": 58, "550 nm": 57, "633 nm": 65, "650 nm": 66}, "permittivity_at_633_nm": {"ε1": -7.6, "ε2": 7.2}, "dip_in_reflectance": {"wavelength_nm": 490, "reflectance_percent": 53}, "interband_ε2": {"0.5 eV": 43, "0.75 eV": 11, "1 eV": 5.0, "1.25 eV": 3.6, "1.5 eV": 6.9, "2 eV": 6.6, "3 eV": 4.1, "5 eV": 2.5}, "plasmonic_quality_−ε1/ε2_at_633_nm": 1.0, "colour_CIELAB": {"L*": 81, "a*": 7, "b*": 1, "C*": 7}, "sunlight_absorbed_by_an_opaque_piece_percent": 28, "daylight_through_a_10_nm_film_percent": 48, "width_of_hyperbolic_range_eV": 0.0, "absorption_of_a_small_sphere_in_water_um2_per_um3": {"400 to 700 nm": 39, "700 to 1350 nm": 6.9}, "mean_interband_ε2_from_800_to_2500_nm": 10}, "ground_state": {"method": "r²SCAN", "program": "dft", "energy_above_hull_meV_per_atom": 48, "magnetic_order": "none"}, "notes_on_the_results": {"notes": ["The free electrons' plasma energy is 5.54 eV (5.7 across c and 5.3 along c). With the transitions between bands, the lowest plasmon lies at 9.83 eV, where the mean ε₁ rises through zero and ε₂, with the free electrons' part, is 0.32.", "Up to 8 eV, the mean ε₂ of the transitions between bands has local peaks of 9.0 at 1.7 eV and 3.5 at 4.2 eV. It is already over 1 at 0.3 eV, the lowest energy that is looked at, so no onset is given. A clear window, in which it stays under 1 just above the plasmon, is looked for only where the plasmon lies under 5 eV.", "Between 0.5 and 5 eV, a small sphere of it in water absorbs with its most prominent peak at 3.41 eV, where its cross-section for each volume is 116 μm² per μm³ and ε is −3.4 + 3.0i for the polarisation that absorbs most. The sphere's plasmon needs ε₁ near −3.5 and a small ε₂."]}, "run_times": {"this_property": ["r²SCAN single point with independent-particle optics (4 atoms, 512 k-points, 68 bands, k·p interpolation between the k-points): 36 s on 4 vCPUs (AMD EPYC)."]}}